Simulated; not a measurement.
{"formula": "BaTiO3", "space_group": "Pm-3m", "property": "the elastic constants, and the bulk, shear and Young's moduli", "method": {"name": "small strains, starting from the crystal as relaxed in LAK", "program": "VASP 6.6.1", "run_in": "LAK", "as_run": ["VASP strained the relaxed crystal, in LAK."], "in_general": "The cell is strained slightly along each independent direction, its atoms are relaxed, and the elastic constants are read from the stresses, in the ground state's own method and magnetic order. The moduli are Hill's means for a dense polycrystal at 0 K. They say how a perfect crystal gives at first, and nothing of when it yields or breaks. Our DFT code, VASP or ABINIT gives the forces and stresses, and our own scripts fit the constants to them. Outside our DFT code they also relax the atoms, and they correct VASP's stress for its cutoff."}, "notes": ["VASP strained the relaxed crystal, in LAK."], "values": {"bulk_modulus_in_GPa": 176, "shear_modulus_in_GPa": 116, "Young's_modulus_in_GPa": 286}, "structure": {"cell": {"a": 4.029}, "sites": [["Ba", "1a", 0, 0, 0], ["Ti", "1b", 0.5, 0.5, 0.5], ["O", "3c", 0, 0.5, 0.5]], "relaxed_in": "LAK", "starting_structure": "a calculated one from the Materials Project"}, "notes_on_the_results": {"notes": ["Elastic constants in GPa (atoms relaxed under strains of about 1%): C₁₁ = 303, C₁₂ = 113, C₄₄ = 133.", "A polycrystal, by Hill's mean: bulk modulus 176 GPa, shear modulus 116 GPa, Young's modulus 286 GPa, Poisson's ratio 0.23."]}, "run_times": {"this_calculation": ["The learned potential PET-OMat, finite-difference Hessian to precondition DFT's relaxation, 2 runs (5 atoms): 1 s each on 4 vCPUs (AMD EPYC).", "VASP, LAK relaxation in a fixed cell for the elastic constants, 2 runs (5 atoms, 7×7×7 k-mesh, 1 step): 69 to 72 s each on 4 vCPUs (AMD EPYC).", "Together these used 9.5 vCPU-minutes."]}}